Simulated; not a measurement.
{"formula": "Sc2ZnIn", "space_group": "P4/mmm", "property": "Bader charges", "method": {"name": "r²SCAN, with Bader's analysis of the density", "program": "our DFT code", "known_error": "In our tests on over 100 crystals, our DFT code's and VASP's mean charges of an element differed by 0.01 e in the median, and by about 0.3 e at most, in perchlorates, where our DFT code's match a calculation with all the electrons."}, "notes": ["A Bader charge is not an oxidation state: in a salt it's usually smaller, and in an alloy it also counts how the atoms share the space.", "Our own script averages the atoms' charges, and gives any maximum of the density on a bond between two like atoms of a non-metal or metalloid to those atoms.", "Electrons between the atoms, as in an electride, count as an atom's unless the density has a maximum there."], "caution": "The crystal's structure or ground state is in some doubt; see the notes after the results.", "structure": {"cell": {"a": 3.413, "c": 6.981}, "sites": [["Sc", "2g", 0, 0, 0.2285], ["Zn", "1c", 0.5, 0.5, 0], ["In", "1d", 0.5, 0.5, 0.5]], "relaxed_in": "r²SCAN", "starting_structure": "a calculated one from the Alexandria database"}, "values": {"mean_charges_e": {"Sc": 1.38, "Zn": -1.43, "In": -1.33}, "mean_basin_volumes_Å3": {"Sc": 12.8, "Zn": 24.9, "In": 30.7}}, "ground_state": {"method": "r²SCAN", "program": "our DFT code", "energy_above_hull_meV_per_atom": 4, "magnetic_order": "none"}, "notes_on_the_results": {"notes": ["The remaining notes are on the crystal's structure and ground state.", "Learned potentials relaxed some other structures of this formula and put them higher, and DFT didn't calculate them, so one may still be lower."]}, "run_times": {"this_property": ["Our DFT code, r²SCAN single point with Bader charges (4 atoms, 2,700 k-points): 18 s on 4 vCPUs (AMD EPYC)."]}}